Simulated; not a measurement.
{"formula": "V(SO4)2", "space_group": "P1", "property": "surface energy and band edges", "of": {"face": "(1 0 0)", "terminations": ["O, with O at 0.22 Å and S at 0.42 Å beneath it as cut", "O, with VO at 0.15 Å beneath it as cut"]}, "method": {"name": "r²SCAN+U (U = 1 eV on V) on a slab", "program": "dft"}, "notes": ["The cut parts a slightly buckled plane of atoms, and a face that ends in the whole plane can have very different values.", "The cut breaks 4.7 V–O (1.83 to 1.99 Å) and 1.6 S–O (1.49 Å) bonds per nm², for the two new faces together.", "The slab's two sides differ, so its energy and stress are their means, and any pair of numbers is in the order of the terminations.", "With a U, the d or f electrons at a face may have several states, and no other was sought.", "The slab is bare and stoichiometric. A learned potential (PET-OMat) chose its cut.", "The remaining notes are on the crystal's structure and ground state.", "r²SCAN+U can choose the wrong magnetic order, or give one to a crystal that really has none.", "A U can give moments to a compound with one d electron that really has none, as it does the metal SrVO₃, and VO₂, whose ions really pair.", "With a U, an order of the d orbitals can distort a crystal far more than it really does."], "caution": "Some of these results are doubtful; see the notes after them.", "values": {"mean_surface_energy_J_per_m2": null, "ionisation_energy_eV": null, "electron_affinity_eV": null}, "structure": {"cell": {"a": 8.161, "b": 8.216, "c": 8.699, "alpha": 117.21, "beta": 90.6, "gamma": 119.67}, "sites": [["V", "1a", 0, 0, 0], ["V", "1a", 0.1926, 0.4248, 0.6232], ["V", "1a", 0.4939, 0.9918, 0.4883], ["S", "1a", 0.1074, 0.4914, 0.3037], ["S", "1a", 0.3066, 0.2103, 0.8011], ["S", "1a", 0.3687, 0.1959, 0.3062], ["S", "1a", 0.5879, 0.9146, 0.8116], ["S", "1a", 0.8207, 0.9457, 0.3181], ["S", "1a", 0.8854, 0.5031, 0.818], ["O", "1a", 0.0828, 0.5624, 0.7806], ["O", "1a", 0.1383, 0.3233, 0.1671], ["O", "1a", 0.1564, 0.055, 0.8521], ["O", "1a", 0.1916, 0.0081, 0.1381], ["O", "1a", 0.1973, 0.2925, 0.7522], ["O", "1a", 0.2001, 0.5433, 0.4879], ["O", "1a", 0.2446, 0.7014, 0.3137], ["O", "1a", 0.2897, 0.2608, 0.4588], ["O", "1a", 0.322, 0.0609, 0.6314], ["O", "1a", 0.4491, 0.0789, 0.3386], ["O", "1a", 0.474, 0.6772, 0.7536], ["O", "1a", 0.4859, 0.3873, 0.9435], ["O", "1a", 0.5126, 0.37, 0.2885], ["O", "1a", 0.5255, 0.0385, 0.9382], ["O", "1a", 0.5589, 0.9151, 0.6351], ["O", "1a", 0.6109, 0.8628, 0.3151], ["O", "1a", 0.722, 0.3041, 0.6504], ["O", "1a", 0.8004, 0.0025, 0.8658], ["O", "1a", 0.8334, 0.9501, 0.1457], ["O", "1a", 0.8674, 0.6859, 0.8388], ["O", "1a", 0.8847, 0.484, 0.9718], ["O", "1a", 0.8868, 0.8229, 0.3344], ["O", "1a", 0.9074, 0.4221, 0.2791], ["O", "1a", 0.9323, 0.184, 0.469]], "relaxed_in": "r²SCAN+U (U = 1 eV on V)", "starting_structure": "a calculated one from the Materials Project", "slab": {"atoms": 99, "thickness_A": 20.3, "surface_cell": {"a": 8.22, "b": 8.7, "gamma": 117.2}}}, "ground_state": {"method": "r²SCAN+U", "program": "dft", "energy_above_hull_meV_per_atom": 18, "magnetic_order": "ferromagnetic", "kind_of_order_is_decided_in_this_method": false}, "notes_on_the_results": {"notes": ["As cut, the slab has an electric field inside, from a polar cut or from charge that passes between its sides, and it wasn't relaxed. Another termination of this face needn't have one. Such a field tilts a slab's levels, and makes its energy depend on its thickness. So its figures are unreliable, and none is given as a value.", "The remaining notes are on the crystal's structure and ground state.", "The crystal's relaxation began in space group R3 with 33 atoms in the primitive cell, and didn't keep that symmetry.", "The crystal lies 18 meV per atom above another structure of this formula, one from the Materials Project in space group Pbca.", "The magnetic order is undecided, since the lowest states are too close to rank with confidence.", "The gap depends on the order: in r²SCAN+U and on the same k-points, another state, with opposed spins and no net moment, has a gap that is 0.11 eV wider."], "on_the_method": {"known_error": "None applies, since it gives no value."}}, "run_times": {"this_property": ["The learned potential PET-OMat, first guess at the structure, which DFT may not use (33 atoms): 24 s on 4 vCPUs (AMD EPYC).", "The learned potential PET-OMat, screening and relaxations of candidate slabs, 6 runs: from 2.9 min (at most 96 atoms, 1 face) to 22 min (at most 200 atoms, 6 faces) on 16 vCPUs, summing to 42 min.", "r²SCAN+U single point, 28 runs (spin-polarised): from 48 s (33 atoms, 80 k-points) to 24 min (99 atoms, 49 k-points, cell with vacuum) on 16 vCPUs (AMD EPYC), summing to 3.6 h.", "r²SCAN+U relaxation in a fixed cell, 10 runs (spin-polarised): from 1.7 min (33 atoms, 80 k-points, 7 steps) to 16 min (66 atoms, 25 k-points, cell with vacuum, 5 steps) on 16 vCPUs (AMD EPYC), summing to 51 min.", "r²SCAN+U single point with band energies, 2 runs (33 atoms, bands at 1 k-point, spin-polarised): 22 s (3×3×3 k-mesh) and 31 s (48 k-points) on 16 vCPUs (AMD EPYC).", "HSE06 single point with band energies (33 atoms, 3×3×3 k-mesh, bands at 5 k-points, spin-polarised): 73 s on 32 vCPUs (AMD EPYC).", "Together these used 83 vCPU-hours.", "These runs were for 8 cuts of its faces together."]}}